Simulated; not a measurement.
{"formula": "CsH2AsO4", "space_group": "Fdd2", "property": "electric field gradients and quadrupole couplings", "method": {"name": "r²SCAN", "program": "dft", "known_error": "In our tests on 74 crystals, 83 quadrupole couplings of various elements lay typically 10% from the measured ones, and within 25% four times in five, though small ones can be far off."}, "notes": ["The gradients are for atoms at rest. Vzz is the tensor's principal value of largest size. A coupling is the size of eQVzz/h, for the isotope's tabulated quadrupole moment Q (Stone, IAEA, INDC(NDS)-0833, 2021). A site's number counts its element's sites in the structure's order.", "Our tests had no ²H. Where water or a CH₃, NH₃ or NH₄ group turns, a measured coupling is an average, and can be far smaller.", "The remaining notes are on the crystal's structure and ground state.", "The gap in r²SCAN is typically 20 to 30% too narrow, by our tests."], "caution": "Some of these results are doubtful; see the notes after them.", "structure": {"cell": {"a": 11.192, "b": 11.605, "c": 7.887}, "sites": [["Cs", "8a", 0, 0, 0], ["H", "16b", 0.0716, 0.2091, 0.634], ["As", "8a", 0, 0, 0.5195], ["O", "16b", 0.0269, 0.3812, 0.1305], ["O", "16b", 0.1191, 0.0266, 0.3842]], "relaxed_in": "r²SCAN", "starting_structure": "a measured one, of the deuterated compound, from the Crystallography Open Database"}, "values": {"sites": {"Cs": {"Vzz_1e21_V_per_m2": 4.09, "asymmetry": 0.98, "isotope": "133Cs", "quadrupole_coupling_size_MHz": 0.339, "highest_NQR_line_MHz": 0.065}, "H": {"Vzz_1e21_V_per_m2": 2.02, "asymmetry": 0.13, "isotope": "2H", "quadrupole_coupling_size_MHz": 0.139, "highest_NQR_line_MHz": 0.109}, "As": {"Vzz_1e21_V_per_m2": -9.6, "asymmetry": 0.58, "Vzz_axis": "at 32° to its shortest bond (to O)", "isotope": "75As", "quadrupole_coupling_size_MHz": 72.2, "highest_NQR_line_MHz": 38.1}, "O1": {"Vzz_1e21_V_per_m2": 13.4, "asymmetry": 0.18, "isotope": "17O", "quadrupole_coupling_size_MHz": 8.32, "highest_NQR_line_MHz": 2.48}, "O2": {"Vzz_1e21_V_per_m2": 12.0, "asymmetry": 0.89, "isotope": "17O", "quadrupole_coupling_size_MHz": 7.41, "highest_NQR_line_MHz": 2.0}}}, "ground_state": {"method": "r²SCAN", "program": "dft", "energy_above_hull_meV_per_atom": 0, "magnetic_order": "none"}, "notes_on_the_results": {"notes": ["By Löwdin's projections, As's p orbital along the axis of Vzz holds 0.65 electrons, and the two across it 0.67 each on average. These counts move charge from anions to cations, so they compare only between sites with like neighbours, and to about 0.03 electron. In our tests an imbalance of under 0.2 electron followed the gradient poorly.", "Where the asymmetry is near 1, Vzz's sign and axis say little."]}, "run_times": {"this_property": ["r²SCAN single point with electric field gradients (16 atoms, 192 k-points): 22 s on 4 vCPUs (AMD EPYC).", "r²SCAN single point (16 atoms, 192 k-points): 32 s on 4 vCPUs (AMD EPYC).", "Together these used 3.6 vCPU-minutes."]}}